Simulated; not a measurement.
{"formula": "CaGeO3", "space_group": "P-1", "property": "point defect", "of": {"defect": "interstitial Ca"}, "method": {"name": "r²SCAN supercell at one k-point, searched from several starting structures in PBEsol, relaxed in VASP, given its energies by single points in our DFT code, corrected for its size, and set against HSE06's band edges, with VASP's changes of energy in a larger supercell of 150 atoms", "program": "VASP 6.6.1 for the supercells' structures, with our DFT code for their energies, our DFT code for the band edges and the permittivity, and pydefect 0.10.1 for the correction", "known_error": "This sort of defect wasn't checked systematically, but donors' levels deeper than 0.1 eV were 0.4 eV from measured ones on average, and anion vacancies' 0.6 eV; formation energies were 0.5 eV off for Schottky and Frenkel pairs, nearly all in halides, and a like calculation of neutral oxygen vacancies was 0.8 eV off; those tests had no larger supercell. All those tests but the oxygen vacancies' had VASP's energies for the supercells, and not our DFT code's. The cells weren't relaxed again in our DFT code, which would usually change the energies only slightly."}, "notes": ["Charges from +2 to 0 were calculated, in a supercell of 60 atoms whose images lie 9.7 Å apart. There, at one mean-value k-point, away from Γ, VASP relaxed 55 defect structures with PBEsol, and then, with r²SCAN, the best at each charge that the defect held. A relaxation stops, often at its first step in the second functional, once it is predicted to gain under 4 meV more in the first or 8 meV in the second, and that gain is counted. One that runs out of steps may have up to 50 meV left. The size correction (after Kumagai and Oba) uses a static permittivity of 7.3 to 8.2 by axis.", "Only its likeliest places were calculated, so a lower one may have been missed. Only the nearest neighbours are listed, so longer bonds may be left out. HSE06 often makes so wide a gap too narrow, by a few tenths of an eV or, in the widest, by over 2 eV, so levels may lie further from one edge or both than is given, and one just inside the true gap may be missed. The edges' error also passes into the formation energies of charged states, and of those with a shallow or localised carrier.", "The remaining notes are on the crystal's structure and ground state.", "A real form can lie above another if it is made at high pressure or temperature. DFT can also misrank two forms, as r²SCAN puts rutile above anatase, and hcp Co above bcc.", "The gap in r²SCAN is typically 20 to 30% too narrow, by our tests."], "caution": "Some of these results are doubtful; see the notes after them.", "structure": {"cell": {"a": 7.301, "b": 7.543, "c": 8.135, "alpha": 103.48, "beta": 94.69, "gamma": 90.11}, "sites": [["Ca", "2i", 0.0305, 0.2536, 0.0124], ["Ca", "2i", 0.2586, 0.9268, 0.7078], ["Ca", "2i", 0.2613, 0.426, 0.7084], ["Ge", "2i", 0.2221, 0.5558, 0.3223], ["Ge", "2i", 0.2251, 0.1063, 0.3184], ["Ge", "2i", 0.4466, 0.7738, 0.0945], ["O", "2i", 0.026, 0.5735, 0.192], ["O", "2i", 0.0278, 0.0239, 0.1883], ["O", "2i", 0.2252, 0.6373, 0.538], ["O", "2i", 0.2304, 0.1267, 0.5321], ["O", "2i", 0.2594, 0.3197, 0.2707], ["O", "2i", 0.2892, 0.7257, 0.9194], ["O", "2i", 0.3165, 0.2292, 0.904], ["O", "2i", 0.4186, 0.6296, 0.2387], ["O", "2i", 0.421, 0.9969, 0.2261]], "relaxed_in": "r²SCAN", "starting_structure": "a measured one from the Crystallography Open Database"}, "values": {"host_band_gap_eV": 5.42, "stable_charges": [2, 0], "further_charges_may_be_stable": true, "transition_levels": [{"charges": "+2/0", "above_valence_band_eV": 3.78, "below_conduction_band_eV": 1.64}], "formation_energy_with_fermi_level_at_valence_band_top_eV": {"+2": -4.36, "0": 3.21}, "formation_energy_with_fermi_level_in_mid_gap_eV": 1.06, "growth_for_these_energies": {"favours_the_defect": "most", "chemical_potentials_from_elements_at_0_K_eV": {"Ca": -4.17}, "in_equilibrium_with": ["elemental Ge", "solid CaGe₂O₅ from the Materials Project", "solid Ca₂GeO₄ from the Materials Project"]}, "opposite_growth": {"chemical_potentials_from_elements_at_0_K_eV": {"Ca": -5.89}, "in_equilibrium_with": ["O₂ gas at 1000 K and 1 bar", "solid CaGe₂O₅ from the Materials Project", "solid Ca₂GeO₄ from the Materials Project"], "adds_to_formation_energy_eV": 1.72}}, "ground_state": {"method": "r²SCAN", "program": "our DFT code", "energy_above_hull_meV_per_atom": 12, "magnetic_order": "none"}, "notes_on_the_results": {"notes": ["Aligned by the mean electrostatic potential, HSE06's valence-band top lies 0.79 eV below r²SCAN's, and its conduction-band bottom 0.36 eV above r²SCAN's, whose gap is 4.28 eV with the supercell's settings. Unless it is said below, a deep level stays put while those edges move, so its depth changes by that edge's shift.", "The formation energies and levels are from single points in our DFT code with r²SCAN, at the same k-point, on the structures that VASP relaxed: the perfect cell's and the defect's at charges of +2, +1 and 0, and also as the trapped electron distorts it. The elements' energies are our DFT code's too, as the chemical potentials are. The structures, the spins, the orbitals that decide which states count and the changes in the larger supercell are VASP's. So are r²SCAN's own gap and band edges above.", "With r²SCAN, VASP also relaxed the states that are stable or nearly so in a larger supercell, of 150 atoms whose images lie 12.3 Å apart, and corrected them likewise. That changed their energies by +0.20 eV at +2, +0.12 eV at +1, +0.23 eV at +1 with the electron trapped and −0.09 eV at 0. The results include those changes, while the structures and any other state's energy are the first cell's. Counting from the valence-band top, the first cell alone gave (+2/0) at 3.93 eV. A still larger cell might move (+2/0) and the formation energy by up to as much again, either way.", "The level (+2/0) takes more than one electron at once (negative U), and there the charge +1 lies 0.51 eV higher with its electron self-trapped (and its self-interaction taken out).", "At a charge of +2, it has 5 O at 2.21 to 2.62 Å, and 3 O atoms have moved 1.0 to 1.1 Å off their sites. At a charge of 0, it has 6 O at 2.14 to 2.48 Å, and one Ge atom has moved 1.2 Å away from it.", "These energies put the crystal 3 meV per atom above its competing phases of other formulas, which is within the functional's error, so it is taken as level with them, which narrows the chemical potentials' range or fixes them. From its element at 0 K, whatever else that would form, it costs 4.17 eV less.", "At a charge of +2 and 0 at least one starting structure didn't settle, or rearranged the whole cell, and is left out. No run was made at a negative charge, since the search stops where PBEsol shows no level of the defect's own for more electrons, so such a state isn't ruled out.", "These further numbers aren't settled. The distortion that traps the electron costs 2.21 eV, so that its light would peak at 2.08 eV.", "With the Fermi level at the valence-band top, the formation energy is −0.06 eV at a charge of +1. By these runs that charge is never stable.", "O₂ is taken as no richer than at 1000 K and 1 bar, and all else is at 0 K. With the Fermi level less than 2.18 eV above the valence-band top its energy is below zero, so it would form until it had pushed the Fermi level back.", "The remaining notes are on the crystal's structure and ground state.", "The crystal lies 12 meV per atom above another structure of this formula, one from the Materials Project in space group I4_1/a."]}, "run_times": {"this_property": ["Our DFT code, r²SCAN single point (30 atoms, 24 k-points): 8 s on 16 vCPUs (AMD EPYC).", "Our DFT code, r²SCAN single point, 5 runs (1 k-point): from 20 s (61 atoms) to 58 s (60 atoms) on 4 vCPUs (Intel Xeon), summing to 2.5 min.", "Our DFT code, HSE06 single point with band energies (30 atoms, 18 k-points, bands at 6 k-points): 3.8 min on 16 vCPUs (AMD EPYC).", "Our DFT code, r²SCAN single point with band energies (30 atoms, 48 k-points, bands at 4 k-points): 12 s on 16 vCPUs (AMD EPYC).", "Our DFT code, r²SCAN DFPT Γ-point phonons, permittivity and Born charges with their ground state (30 atoms, 24 k-points, further k-points of its own for the field's response): 2.0 min on 16 vCPUs (AMD EPYC).", "pydefect, finite-size charge corrections, 42 runs: 1 to 3 s each on 4 vCPUs, summing to 79 s.", "Our DFT code, r²SCAN single point with band energies (30 atoms, 48 k-points, bands at 12 k-points): 48 s on 4 vCPUs (Intel Xeon).", "Its runs, timed or not, include those on the perfect crystal, and any on an element, but not those behind its hull of competing phases."]}}